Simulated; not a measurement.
{"series": "Rh(acac)(cod)* → Rh(cod)* + acac* (acac is acetylacetonate, C5H7O2) (cod is 1,5-cyclooctadiene, C8H12), on the clean faces of conductors", "what_changes": "the face", "about": "These values are gathered from the members' own records, and the series may have further members that aren't given here. A pair of members is compared in the methods that have both. The methods disagree on it if two put it in opposite orders, each by more than any stated margin, and it's otherwise too close to tell if one is within that margin. Signs are counted likewise. A percentage is null where the mean size is within the margin. Agreement between methods doesn't show that they're right.", "quantities": [{"quantity": "the reaction's energy, in eV", "methods_and_checks": ["Plane-wave PAW DFT. rev-vdW-DF2 made the structures and vibrations, from starts that learned potentials proposed, and r²SCAN+rVV10, optB88-vdW and RPBE are single points on those structures. optB88-vdW is close kin to rev-vdW-DF2, so their agreement shows little, and RPBE has no dispersion, so it binds large fragments too weakly. A star marks what is adsorbed. Each fragment is alone in its cell on a clean face, where a film that grows is crowded and rough. Energies are electronic, with no zero-point energy unless they say so. Against 9 binding energies of H, O and small molecules on Ru, Rh and Ir, derived from measurements, the mean absolute error was 0.33 eV (29% of the mean size) in rev-vdW-DF2, 0.49 (43%) in r²SCAN+rVV10, 0.33 (29%) in optB88-vdW and 0.29 (25%) in RPBE. In rev-vdW-DF2, all of them were too strong. RPBE's error is mostly that of NH₃ and two alkanes, which it binds too weakly or not at all. In rev-vdW-DF2, 7 differences between them of over 0.2 eV (0.61 on average) were 25% off, and 100% had the right sign. So rev-vdW-DF2 missed our pass mark (0.2 eV and 25%, with differences under 50% off and 85% right in sign). Trends between faces are barely tested. No measured case had a halogen, a precursor or a large ligand, or was on Mo or a compound. In all 26 whole reactions that were checked against tabulated enthalpies (of metal halides, carbonyls and RuO₄), all four methods put the way from the gaseous precursor to the film too far uphill, by a mean 1.6 to 1.9 eV a molecule (47% to 57% of the mean size). Their spread doesn't show this error, and how it's shared among the steps is unknown."], "members": [{"member": "Rh(100)", "rev-vdW-DF2": -0.29, "r²SCAN+rVV10": -0.17, "optB88-vdW": -0.32, "RPBE": -0.85}, {"member": "Rh(111)", "note": "Rh(acac)(cod)* is taken as it lands from the gas, with no full bond from its Rh to the slab. A form with one may be much lower, and may be the one in which it lands on another face.", "rev-vdW-DF2": 0.01, "r²SCAN+rVV10": 0.12, "optB88-vdW": 0.04, "RPBE": -0.37}, {"member": "Rh(211)", "rev-vdW-DF2": -0.76, "r²SCAN+rVV10": -0.7, "optB88-vdW": -0.8, "RPBE": -1.26}], "agreement": {"margin": 0.05, "all methods but RPBE": {"on_each_member's_sign": {"agree": 2, "disagree": 0, "too_close_to_tell": 1}, "on_each_pair's_order": {"agree": 3, "disagree": 0}}, "all methods": {"on_each_member's_sign": {"agree": 2, "disagree": 1}, "on_each_pair's_order": {"agree": 3, "disagree": 0}}, "r²SCAN+rVV10 against rev-vdW-DF2": {"on_each_member's_sign": {"agree": 2, "disagree": 0, "too_close_to_tell": 1}, "on_each_pair's_order": {"agree": 3, "disagree": 0}, "mean_difference": 0.0967, "mean_absolute_difference_as_percent_of_the_mean_size": 27.4, "mean_absolute_difference_in_changes_between_members_as_percent_of_their_mean_size": 7.8}, "optB88-vdW against rev-vdW-DF2": {"on_each_member's_sign": {"agree": 2, "disagree": 0, "too_close_to_tell": 1}, "on_each_pair's_order": {"agree": 3, "disagree": 0}, "mean_difference": -0.0133, "mean_absolute_difference_as_percent_of_the_mean_size": 9.4, "mean_absolute_difference_in_changes_between_members_as_percent_of_their_mean_size": 9.1}, "RPBE against rev-vdW-DF2": {"on_each_member's_sign": {"agree": 2, "disagree": 0, "too_close_to_tell": 1}, "on_each_pair's_order": {"agree": 3, "disagree": 0}, "mean_difference": -0.48, "mean_absolute_difference_as_percent_of_the_mean_size": 135.8, "mean_absolute_difference_in_changes_between_members_as_percent_of_their_mean_size": 23.4}}}, {"quantity": "the barrier, as the rise from the reactants to the highest of them, the top and the products, in eV", "methods_and_checks": ["Plane-wave PAW DFT. rev-vdW-DF2 made the structures and vibrations, from starts that learned potentials proposed, and r²SCAN+rVV10, optB88-vdW and RPBE are single points on those structures. optB88-vdW is close kin to rev-vdW-DF2, so their agreement shows little, and RPBE has no dispersion, so it binds large fragments too weakly. A star marks what is adsorbed. Each fragment is alone in its cell on a clean face, where a film that grows is crowded and rough. Energies are electronic, with no zero-point energy unless they say so. Against 15 barriers of small molecules on Ru, Rh, Ir and NiAl, derived from measurements (three are those of functionals that match molecular beams, one of them RPBE), the mean absolute error was 0.41 eV (46% of the mean size) in rev-vdW-DF2, 0.50 (55%) in r²SCAN+rVV10, 0.35 (39%) in optB88-vdW and 0.16 (18%) in RPBE. On average rev-vdW-DF2 put the 7 from the gas 0.56 eV (77%) too low, the 5 splittings on the surface 0.29 eV (31%) too low and the 3 recombinations 0.28 eV (22%) too high. In rev-vdW-DF2, 29 differences between them of over 0.2 eV (0.87 on average) were 58% off, and 86% had the right sign. So rev-vdW-DF2 missed our pass mark (0.2 eV and 25%, with differences under 50% off and 85% right in sign). RPBE met it. Trends between faces are barely tested. No measured case had a halogen, a precursor or a large ligand, or was on Mo or a silicide. In all 26 whole reactions that were checked against tabulated enthalpies (of metal halides, carbonyls and RuO₄), all four methods put the way from the gaseous precursor to the film too far uphill, by a mean 1.6 to 1.9 eV a molecule (47% to 57% of the mean size). Their spread doesn't show this error, and how it's shared among the steps is unknown."], "members": [{"member": "Rh(100)", "note": "The Rh–O distance is already 2.49 Å in the minimum before this saddle, which is past what counts as a bond.", "rev-vdW-DF2": 0.53, "r²SCAN+rVV10": 0.67, "optB88-vdW": 0.43, "RPBE": 0.0}, {"member": "Rh(111)", "note": "The Rh–O distance is already 2.63 Å in the minimum before this saddle, which is past what counts as a bond. Rh(acac)(cod)* is taken as it lands from the gas, with no full bond from its Rh to the slab. A form with one may be much lower, and may be the one in which it lands on another face.", "rev-vdW-DF2": 0.35, "r²SCAN+rVV10": 0.48, "optB88-vdW": 0.36, "RPBE": 0.08}, {"member": "Rh(211)", "rev-vdW-DF2": 0.23, "r²SCAN+rVV10": 0.29, "optB88-vdW": 0.22, "RPBE": 0.25}], "agreement": {"margin": 0.05, "all methods but RPBE": {"on_each_member's_sign": {"agree": 3, "disagree": 0}, "on_each_pair's_order": {"agree": 3, "disagree": 0}}, "all methods": {"on_each_member's_sign": {"agree": 2, "disagree": 0, "too_close_to_tell": 1}, "on_each_pair's_order": {"agree": 0, "disagree": 3}}, "r²SCAN+rVV10 against rev-vdW-DF2": {"on_each_member's_sign": {"agree": 3, "disagree": 0}, "on_each_pair's_order": {"agree": 3, "disagree": 0}, "mean_difference": 0.11, "mean_absolute_difference_as_percent_of_the_mean_size": 29.7, "mean_absolute_difference_in_changes_between_members_as_percent_of_their_mean_size": 26.7}, "optB88-vdW against rev-vdW-DF2": {"on_each_member's_sign": {"agree": 3, "disagree": 0}, "on_each_pair's_order": {"agree": 3, "disagree": 0}, "mean_difference": -0.0333, "mean_absolute_difference_as_percent_of_the_mean_size": 10.8, "mean_absolute_difference_in_changes_between_members_as_percent_of_their_mean_size": 36.7}, "RPBE against rev-vdW-DF2": {"on_each_member's_sign": {"agree": 2, "disagree": 0, "too_close_to_tell": 1}, "on_each_pair's_order": {"agree": 0, "disagree": 3}, "mean_difference": -0.26, "mean_absolute_difference_as_percent_of_the_mean_size": 73.9, "mean_absolute_difference_in_changes_between_members_as_percent_of_their_mean_size": 183.3}}}]}